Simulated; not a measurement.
{"step": "TiO(CH3CH(CH3)O)2* → Ti(CH3CH(CH3)O)2* + O*", "face": "TiN(100)", "about": "Part of a network of reactions for the thermal atomic layer deposition of TiN on itself. The slab was cut from the crystal at rev-vdW-DF2's lattice (a = 4.230 Å), and is 6.4 Å thick, with its lowest 50% of atoms held and N and Ti outermost. In rev-vdW-DF2 it had the lowest surface energy of 6 endings with the film's own formula, of 6 low-index faces that aren't polar, each in its smallest cell. In rev-vdW-DF2's tests of this slab with Cl, CO and an adatom, a finer k-mesh than the energies' moved an energy of adsorption by up to 0.03 eV (1.4%), a wider cell (where the site was the same) by 0.010 eV (0.5%), and more held layers by 0.12 eV (6.2%), where the percentages are of those energies' mean size. Its low work function can bring the program's warning of density in the vacuum, but 7.5 Å more vacuum moved the energies of NH₃, NH₂ and Br by under 0.001 eV (0.1% of their binding). Vibrations are taken on a rigid slab, so by the reduced mass the stretch of a bond to one of its N, other than H's, can be a quarter or more too low.", "method": "Plane-wave PAW DFT in our DFT code. rev-vdW-DF2 made the structures and vibrations, from starts that learned potentials proposed, and r²SCAN+rVV10, optB88-vdW and RPBE are single points on those structures. optB88-vdW is close kin to rev-vdW-DF2, so their agreement shows little, and RPBE has no dispersion, so it binds large fragments too weakly. A star marks what is adsorbed. Each fragment is alone in its cell on a clean face, where a film that grows is crowded and rough. Energies are electronic, with no zero-point energy unless they say so. The slab is Ti60N60, with its lowest 60 atoms held, in a cell of 1.34 nm² by 25 Å, with a dipole correction. Its k-mesh is 2×2 shifted for structures and 2×2 shifted for energies, which are extrapolated from a Gaussian smearing of 0.2 eV. Each energy had a search for lower electronic states. rev-vdW-DF2's also tested for a magnet, and the other methods have spin only where it found one. Wavenumbers are with the slab held still, so by the reduced mass the stretch of a bond to one of its atoms is too low, by up to about half where that atom is much the lighter. Reactants and products are each at their lowest found, and apart, from runs that aren't among those timed here. Atoms count as bonded within 1.22 times the sum of their covalent radii plus 0.1 Å, and hollows of different stacking aren't told apart.", "search": "The learned potential PET-MAD began 18 scans and 40 guesses with the bonds half made, and refined the lowest, which it also tried at 24 other places. Another learned potential climbed from 32 copies of the lowest tops. DFT tried 4 of the lowest paths, and a lower one may exist. Moves between sites and conformers are taken to be faster than the step. One calculator jumped between all these structures, which is the likely cause of any warning on its trajectory's energy.", "known_errors": ["Against 15 barriers of small molecules on Ru, Rh, Ir and NiAl, derived from measurements (three are those of functionals that match molecular beams, one of them RPBE), the mean absolute error was 0.41 eV (46% of the mean size) in rev-vdW-DF2, 0.50 (55%) in r²SCAN+rVV10, 0.35 (39%) in optB88-vdW and 0.16 (18%) in RPBE. On average rev-vdW-DF2 put the 7 from the gas 0.56 eV (77%) too low, the 5 splittings on the surface 0.29 eV (31%) too low and the 3 recombinations 0.28 eV (22%) too high. In rev-vdW-DF2, 29 differences between them of over 0.2 eV (0.87 on average) were 58% off, and 86% had the right sign. So rev-vdW-DF2 missed our pass mark (0.2 eV and 25%, with differences under 50% off and 85% right in sign). RPBE met it. Trends between faces are barely tested. No measured case had a halogen, a precursor or a large ligand, or was on Mo or a silicide.", "In all 26 whole reactions that were checked against tabulated enthalpies (of metal halides, carbonyls and RuO₄), all four methods put the way from the gaseous precursor to the film too far uphill, by a mean 1.6 to 1.9 eV a molecule (47% to 57% of the mean size). Their spread doesn't show this error, and how it's shared among the steps is unknown.", "A random 162 steps were searched again on PET-MAD alone, about three times as hard and from another seed. In rev-vdW-DF2 its top was over 0.1 eV lower (about 14% of a typical barrier) in 24, and that much higher in 11. Only 10 of the lower ones were converged saddles that lead to the products, and those were at most 0.5 eV lower.", "As a test of the program alone, VASP made r²SCAN+rVV10 single points on the same structures for 1099 steps of smaller fragments without spin. Its barriers differed from our DFT code's by a mean 0.004 eV (0.6% of their mean size), and by at most 0.03."], "outcome": "The top is a saddle that was converged on DFT's forces, with a negative curvature along its mode. DFT relaxations from its two sides gave the structures before and after it. Those could stop at 0.05 eV/Å, so either may be a shelf and no true minimum.", "top_above_the_reactants_eV": {"rev-vdW-DF2": 2.62, "r²SCAN+rVV10": 2.74, "optB88-vdW": 2.55, "RPBE": 2.2, "range": "0.54 eV, 21% of their mean size (0.19 eV without RPBE)"}, "reaction_energy_eV": {"rev-vdW-DF2": 1.83, "r²SCAN+rVV10": 1.8, "optB88-vdW": 1.73, "RPBE": 1.66, "range": "0.17 eV, 10% of their mean size (0.10 eV without RPBE)", "signs": "agree"}, "rates": {"about": "By transition-state theory, at kT/h over the highest in free energy of the top and the two sides, with no tunnelling, diffusion or count of equivalent paths. Where two fragments meet, a constant is per site, and is to be multiplied by both coverages. The adsorbate's atoms vibrate harmonically on a rigid slab, with imaginary modes and those under 50 cm⁻¹ raised to that, which understates the entropy of what is loosely bound.", "°C": [200, 300, 400], "forward": {"rev-vdW-DF2_zero_point_change_to_the_top_eV": -0.02, "rev-vdW-DF2_prefactor_over_the_top_at_300_°C_per_s": "2.0e+13", "log10_rate_constant_per_s": {"rev-vdW-DF2": [-14.5, -9.6, -6.1], "r²SCAN+rVV10": [-15.7, -10.6, -7.0], "optB88-vdW": [-13.7, -9.0, -5.6], "RPBE": [-10.0, -5.9, -3.0], "range": [5.7, 4.7, 4.0], "range_without_RPBE": [2.0, 1.6, 1.4]}}, "backward": {"rev-vdW-DF2_zero_point_change_to_the_top_eV": -0.01, "rev-vdW-DF2_prefactor_over_the_top_at_300_°C_per_s": "9.4e+12", "log10_rate_constant_per_s": {"rev-vdW-DF2": [4.6, 6.0, 7.1], "r²SCAN+rVV10": [3.0, 4.7, 6.0], "optB88-vdW": [4.3, 5.8, 6.9], "RPBE": [7.2, 8.2, 9.0], "range": [4.2, 3.5, 3.0], "range_without_RPBE": [1.6, 1.3, 1.1]}}}, "in_rev-vdW-DF2": {"apart": {"TiO(CH3CH(CH3)O)2*": "Ti to 1 N and 4 Ti; O to 1 Ti (×3)", "Ti(CH3CH(CH3)O)2*": "Ti to 1 N and 4 Ti; O to 1 Ti (×2)", "O*": "O to 1 Ti"}, "along_the_path": {"before": {"eV_against_the_top_on_the_structures_mesh": -2.49, "parting_Ti1–O24_Å": 1.77, "bonded": "Ti to 1 N and 4 Ti; O to 1 Ti (×3)"}, "top": {"eV_against_the_top_on_the_structures_mesh": 0.0, "parting_Ti1–O24_Å": 3.54, "bonded": "Ti to 2 N and 2 Ti; O to 1 Ti (×2)"}, "after": {"eV_against_the_top_on_the_structures_mesh": -0.88, "parting_Ti1–O24_Å": 4.77, "bonded": "Ti to 1 N and 4 Ti; O to 1 Ti (×3)"}}, "at_the_top": {"bonds_to_the_slab_Å": {"Ti1–N(s)": [2.02, 2.56], "Ti1–Ti(s)": [2.57, 2.69], "O12–Ti(s)": [2.12], "O24–Ti(s)": [1.66]}, "own_bonds_Å": {"C2–C6": 1.52, "C6–C8": 1.52, "Ti1–O12": 1.92, "C6–O12": 1.42, "C13–C17": 1.52, "C17–C19": 1.52, "Ti1–O23": 1.8, "C17–O23": 1.42}, "bader_charge_e": -0.53, "bader_charges_e": {"Ti1": 1.67, "C2": 0.03, "C6": 0.54, "C8": 0.02, "O12": -1.18, "C13": 0.02, "C17": 0.54, "C19": 0.02, "O23": -1.15, "O24": -0.96}, "work_function_eV": {"clean": 3.18, "with_it": 3.28}, "d_band_centre_of_the_bonded_atoms_when_clean_eV": 0.79, "largest_move_of_a_slab_atom_Å": 0.67, "wavenumbers_cm-1": "37i 18 35 52 58 60 64 108 118 126 158 169 174 192 229 234 243 272 280 338 363 411 434 444 497 524 575 798 833 842 891 899 909 912 954 1001 1103 1111 1116 1118 1146 1150 1282 1301 1309 1314 1337 1342 1353 1359 1422 1425 1427 1429 1436 1437 1449 1451 2791 2882 2916 2928 2929 2940 2986 2995 2998 3008 3009 3013 3016 3021", "structure_Å": "Ti1 0.00 0.00 1.87; C2 -0.89 -3.35 3.75; H3 -0.65 -4.21 4.40; H4 -1.71 -3.64 3.08; H5 -1.22 -2.51 4.38; C6 0.33 -2.95 2.93; H7 0.64 -3.82 2.31; C8 1.52 -2.52 3.78; H9 2.37 -2.24 3.13; H10 1.85 -3.34 4.43; H11 1.26 -1.66 4.41; O12 -0.04 -1.91 2.03; C13 -0.14 3.51 3.69; H14 -1.18 3.20 3.86; H15 0.10 4.34 4.36; H16 -0.06 3.86 2.64; C17 0.81 2.34 3.91; H18 0.74 2.01 4.97; C19 2.26 2.69 3.60; H20 2.62 3.49 4.26; H21 2.35 3.05 2.56; H22 2.91 1.81 3.72; O23 0.40 1.24 3.11; O24 -3.50 0.46 2.18; Ti(s) -0.74 1.36 -0.18; Ti(s) 0.06 -1.86 -0.08; N(s) -1.70 -0.60 0.05; N(s) 1.08 0.12 0.17; Ti(s) -3.56 0.48 0.52"}}, "notes": ["Whatever has over nine atoms other than H is in a wider cell than the rest. Each energy is taken against its own cell's clean slab."], "run_times": ["a search for a fragment's poses with the learned potential PET-MAD (144 atoms): 1,157 s on 16 vCPUs (AMD EPYC).", "a search for a step's saddles with the learned potential PET-MAD (144 atoms): 2,994 s on 16 vCPUs (Intel Xeon).", "rev-vdW-DF2 search for a saddle and its ends in our DFT code, with the learned potential PET-MAD choosing the steps, 2 runs (144 atoms): 1,210 to 1,938 s each on 16 vCPUs (AMD EPYC).", "rev-vdW-DF2 relaxation of a slab in our DFT code (120 atoms): 53 s on 16 vCPUs (AMD EPYC).", "rev-vdW-DF2 single point on a slab in our DFT code, with a search for lower electronic states, 3 runs (120 to 144 atoms): 85 to 949 s each on 16 vCPUs (AMD EPYC, Intel Xeon).", "r²SCAN+rVV10 single point on a slab in our DFT code, with a search for lower electronic states, 2 runs (120 to 144 atoms): 297 to 612 s each on 16 vCPUs (Intel Xeon).", "optB88-vdW single point on a slab in our DFT code, with a search for lower electronic states, 2 runs (120 to 144 atoms): 63 s each on 16 vCPUs (AMD EPYC).", "RPBE single point on a slab in our DFT code, with a search for lower electronic states, 2 runs (120 to 144 atoms): 42 to 45 s each on 16 vCPUs (AMD EPYC, Intel Xeon).", "searches for saddles and their ends with a learned potential, and not DFT (144 atoms): 39 s on one shared H100.", "rev-vdW-DF2 force constants of an adsorbate by finite differences in our DFT code, 4 runs (144 atoms): 728 to 836 s each on 16 vCPUs (AMD EPYC)."]}